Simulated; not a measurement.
{"formula": "Sr4LaFe4CrO15", "space_group": "Cm", "property": "orbital make-up of the electronic states", "method": {"name": "r²SCAN+U (U = 2.5 eV on Fe and 1 eV on Cr), with Löwdin's projections of the states", "program": "our DFT code", "known_error": "In our tests on eleven compounds of Cr to Ni, VASP's U, which acts on other orbitals than our DFT code's, gave the d states 1 to 9 points more of the valence edge, in one made the lowest empty state another band's, and moved the d states' centre up by up to 0.4 eV and the anion's p down by up to 0.6 in the five where those were compared, while another choice of orbitals often changes a share by 10 to 60% of itself."}, "notes": ["Our DFT code projects the states on free atoms' orbitals, made orthogonal by Löwdin's method, and our own script averages over energy, so counts and shares are approximate.", "A shell's centre is the mean energy of the middle 80% of its filled states, over all its element's atoms, and its marks are the means around their 10% and 90% points. Its count includes its share of the bonds, so a formally empty shell has one too.", "What a shell has below the lowest energy that is counted, as in the 2s bands of N, O and F, is left out, so its count can be short.", "Energies are from the valence-band top, and states are counted down to −12 eV. A shell may have gaps between its marks, so its centre is a mean and needn't be a level. Weight in a distant band can pull a mark far out, and the centre too.", "The U lowers the filled states of the shell that it acts on and raises the empty ones, so these figures depend on its size.", "The shares of the highest filled and the lowest empty state are means over any states that are degenerate with them. Those within 0.3 eV can differ, since a flatter band nearby can outweigh that state.", "The rest of the states lies in shells that aren't named, such as most elements' outer s, or in no orbital, as between the atoms. Most metals' empty p shells aren't projected on, so their neighbours' counts and shares take in part of that weight.", "The empty d shell of Sr is projected on for the shares, and not for the counts.", "The d shells of Sr and La are wide enough to take in part of the neighbours' states, so their weight in the filled states can be too high.", "The f shell of La is empty in the free atom, so its count is mixed in from other states, and its weight in the filled states depends much on the projection.", "The remaining notes are on the crystal's structure and ground state.", "In our tests on oxides, the gap in r²SCAN with a U missed measured ones by 0.5 eV on average, and was about as often too wide as too narrow.", "r²SCAN+U can choose the wrong magnetic order, or give one to a crystal that really has none."], "caution": "The crystal's structure or ground state is in some doubt; see the notes after the results.", "structure": {"cell": {"a": 16.585, "b": 5.449, "c": 6.728, "beta": 106.21}, "sites": [["Sr", "2a", 0, 0, 0], ["Sr", "2a", 0.1975, 0, 0.8058], ["Sr", "2a", 0.394, 0, 0.5891], ["Sr", "2a", 0.6001, 0, 0.4133], ["La", "2a", 0.7965, 0, 0.2042], ["Fe", "2a", -0.0029, 0, 0.5104], ["Fe", "2a", 0.1938, 0, 0.3029], ["Fe", "2a", 0.6001, 0, 0.8945], ["Fe", "2a", 0.7972, 0, 0.7045], ["Cr", "2a", 0.4066, 0, 0.094], ["O", "2a", 0.0943, 0, 0.3943], ["O", "2a", 0.2876, 0, 0.2069], ["O", "2a", 0.4938, 0, 0.016], ["O", "2a", 0.7022, 0, 0.8186], ["O", "2a", 0.8927, 0, 0.5993], ["O", "4b", 0.045, 0.2523, 0.7066], ["O", "4b", 0.1461, 0.25, 0.1122], ["O", "4b", 0.2432, 0.2477, 0.4983], ["O", "4b", 0.346, 0.2404, 0.9189], ["O", "4b", 0.4358, 0.2421, 0.2948]], "relaxed_in": "r²SCAN+U (U = 2.5 eV on Fe and 1 eV on Cr)", "starting_structure": "a calculated one from the Materials Project"}, "values": {"filled_shells": {"La 5d": {"electrons_per_atom": 1.1, "centre_eV": -2.9, "lower_mark_eV": -5.3, "upper_mark_eV": -1.3}, "La 4f": {"electrons_per_atom": 0.2, "centre_eV": -1.95, "lower_mark_eV": -4.5, "upper_mark_eV": -0.7}, "Fe 3d": {"electrons_per_atom": 5.6, "centre_eV": -5.65, "lower_mark_eV": -7.0, "upper_mark_eV": -1.8}, "Cr 3d": {"electrons_per_atom": 3.9, "centre_eV": -3.96, "lower_mark_eV": -5.7, "upper_mark_eV": -0.4}, "O 2p": {"electrons_per_atom": 5.1, "centre_eV": -2.63, "lower_mark_eV": -5.5, "upper_mark_eV": -0.8}}, "shares_within_0.3_eV_of_the_valence_band_top_percent": {"O 2p": 66, "Cr 3d": 17, "Fe 3d": 12, "Sr 4d": 1, "La 5d": 1, "the rest": 3}, "shares_within_0.3_eV_of_the_conduction_band_bottom_percent": {"O 2p": 47, "Cr 3d": 32, "Fe 3d": 14, "Sr 4d": 1, "the rest": 6}, "shares_of_the_highest_filled_state_percent": {"O 2p": 56, "Cr 3d": 32, "Fe 3d": 7, "Sr 4d": 1, "La 5d": 1, "the rest": 3}, "shares_of_the_lowest_empty_state_percent": {"O 2p": 58, "Fe 3d": 28, "Cr 3d": 6, "the rest": 7}}, "ground_state": {"method": "r²SCAN+U", "program": "our DFT code", "energy_above_hull_meV_per_atom": 44, "magnetic_order": "antiferromagnetic"}, "notes_on_the_results": {"notes": ["The remaining notes are on the crystal's structure and ground state.", "The electrons with a U may settle in several states, and this is the lowest that a search found in this cell."]}, "run_times": {"this_property": ["Our DFT code, r²SCAN+U single point with density of states, 2 runs (50 atoms, 6×6×6 k-mesh, 11×11×11 k-mesh for the density of states, spin-polarised): 16 to 17 min each on 32 vCPUs (AMD EPYC).", "Of these, the runs added for the analysis of the shells (methods run: r²SCAN+U) used 8.8 vCPU-hours.", "Of these, the runs added for the analysis of the band edges (methods run: r²SCAN+U) used 8.3 vCPU-hours.", "A calculation may also rest on runs that weren't added for it."]}}